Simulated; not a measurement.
{"subject": "Segregation of Cl to the coincidence interface of Cu(111) with N-terminated TiN(111)", "series": ["Guests at the coincidence interface of Cu(111) with N-terminated TiN(111), in which the guest changes", "Cl at the interfaces of Cu (fcc), in which the other material or the faces that meet changes"], "method": "Plane-wave PAW r²SCAN in our DFT code, at a cutoff of 510 eV, with no spin–orbit coupling, zero-point energy or entropy. The periodic cell has 147 sites and one guest for every 0.66 nm² of the interface, 8.8 Å from its images. Its size is fixed, and its second interface, whose atoms are held, is 14.0 Å away across the Cu. The learned potential PET-MAD proposed forms at the interface from 49 starts. r²SCAN relaxed 5 of those forms, mostly the likeliest to be lowest. The perfect crystal, in a cell of 108 sites, was searched likewise. The starts had the guest both on sites and in holes, and an atom that it replaces goes to the perfect crystal. A guest beside a vacancy wasn't tried, and a large one may lie lower there. Nor was it tried on the sites of the TiN or inside that, where it may lie lower. Relaxations ran to 0.015 eV/Å, looser than the program's default, on 6 k-points with a Gaussian smearing of 0.25 eV. Each energy is a single point on 36 k-points, at a smearing of 0.15 eV, with a search for lower electronic states, extrapolated to no smearing. In those the program solves a few k-points and interpolates to the rest, which isn't its default, and the search's trials take a coarser mesh. The other cells' meshes are about as dense. The other methods are such single points on r²SCAN's lowest structures, scaled to their own volume of Cu: PBEsol (480 eV, lengths × 0.9964) and RPBE (480 eV, lengths × 1.0269). Neighbours are an element's atoms up to 1.25 times as far as its nearest. A segregation energy is a form's energy less that of the guest's lowest form in the perfect crystal, so a negative one means that the interface binds it. Whether the guest would dissolve or precipitate isn't tested.", "known_errors": "In our tests on 6 cases at interfaces, twice the area moved the lowest segregation energy by 0.04 eV on average (8% of the mean size, and at most 0.11 eV), and the change in the work of separation by 0.07 eV on average (8% of the mean size, and at most 0.18 eV). Harder searches on other potentials found a form over 0.05 eV lower, in the bulk or at the interface, in none of 20 random cases, and on the faces in 4 of 20. None of those tests had a compound wire or SiO2. ", "lab_check": "Too few measurements could be compared to pass or fail our segregation energies at interfaces. Against the only one, a loosely measured enthalpy at Al's interface with Al₂O₃, r²SCAN bound the guest too weakly, by 57% of the measured size.", "clean_interface": {"method": "r²SCAN", "surface_cells_of_wire_and_partner": [4, 3], "angle_between_their_shortest_lattice_vectors_deg": 30.0, "wire_strain_percent": 0, "partner_principal_strains_percent": [-2.4, -2.4], "wire_thickness_A": 14.0, "partner_thickness_A": 8.9, "wire_atoms_in_a_full_layer": 12, "wire_atoms_added_at_the_interface": 0, "wires_outer_layers": [{"atoms": 12, "spacing_from_the_partners_first_layer_A": 1.69}], "pairs_across_the_interface": {"Cu-N": {"shortest_A": 1.9, "within_2.44_A": {"pairs_per_nm2": 31.6, "mean_A": 2.13}}, "Cu-Ti": {"shortest_A": 2.81, "within_3.5_A": {"pairs_per_nm2": 27.1, "mean_A": 3.06}}}, "work_of_separation_J_m2": 2.07, "work_of_parting_one_layer_within_the_wire_J_m2": 3.47, "found_by": "learned potentials' searches over translations and the number of the wire's atoms, with the lowest forms relaxed in r²SCAN. The orientation and termination were chosen, and the interface was kept sharp."}, "in_the_perfect_crystal": [{"form": "in place of Cu", "r²SCAN": {"site_without_the_guest": {"neighbours": "12 Cu at a mean 2.53 Å", "Voronoi_volume_A3": 11.4}, "guest_to_neighbours_A": {"Cu": [2.61, 2.61, 2.61, 2.61, 2.61, 2.61, 2.61, 2.61, 2.61, 2.62, 2.62, 2.62]}, "guest_Voronoi_volume_A3": 12.6, "largest_move_of_the_host_A": 0.09, "guest_Bader_charge_e": -0.61}}], "at_the_interface": [{"form": "in place of Cu, 0.8 Å from the plane", "such_places_per_nm2": 13.55, "r²SCAN": {"site_without_the_guest": {"neighbours": "2 N at a mean 2.17 Å, 9 Cu at a mean 2.53 Å and 3 Ti at a mean 3.28 Å", "Voronoi_volume_A3": 10.9}, "guest_off_that_site_A": 0.57, "guest_to_neighbours_A": {"Cu": [2.28, 2.29, 2.34, 2.51, 2.6, 2.61, 2.67, 2.69, 2.7], "N": [2.71, 2.72, 3.35]}, "guest_Voronoi_volume_A3": 12.1, "largest_move_of_the_host_A": 0.21, "guest_Bader_charge_e": -0.58, "segregation_energy_eV": -0.45}}, {"form": "in place of Cu, 1.0 Å from the plane (the tightest site)", "such_places_per_nm2": 4.52, "r²SCAN": {"site_without_the_guest": {"neighbours": "1 N at a mean 1.90 Å and 9 Cu at a mean 2.50 Å", "Voronoi_volume_A3": 10.6}, "guest_off_that_site_A": 0.36, "guest_to_neighbours_A": {"Cu": [2.32, 2.32, 2.32, 2.63, 2.63, 2.63, 2.66, 2.66, 2.67], "N": [2.41]}, "guest_Voronoi_volume_A3": 12.0, "largest_move_of_the_host_A": 0.16, "guest_Bader_charge_e": -0.57, "segregation_energy_eV": -0.32}}, {"form": "in place of Cu, 2.9 Å from the plane", "such_places_per_nm2": 13.55, "r²SCAN": {"site_without_the_guest": {"neighbours": "12 Cu at a mean 2.52 Å", "Voronoi_volume_A3": 11.4}, "guest_to_neighbours_A": {"Cu": [2.5, 2.5, 2.52, 2.58, 2.59, 2.6, 2.63, 2.66, 2.66, 2.67, 2.7, 2.72]}, "guest_Voronoi_volume_A3": 12.5, "largest_move_of_the_host_A": 0.16, "guest_Bader_charge_e": -0.6, "segregation_energy_eV": 0.21}}, {"form": "in place of Cu, 2.9 Å from the plane (the roomiest site)", "such_places_per_nm2": 4.52, "r²SCAN": {"site_without_the_guest": {"neighbours": "12 Cu at a mean 2.53 Å", "Voronoi_volume_A3": 11.5}, "guest_off_that_site_A": 0.31, "guest_to_neighbours_A": {"Cu": [2.42, 2.44, 2.45, 2.56, 2.59, 2.6, 2.61, 2.63, 2.65, 2.84, 2.85, 2.87]}, "guest_Voronoi_volume_A3": 12.6, "largest_move_of_the_host_A": 0.14, "guest_Bader_charge_e": -0.6, "segregation_energy_eV": 0.29}}], "lowest_form": {"segregation_energy_eV": {"r²SCAN": -0.45, "PBEsol": -0.3, "RPBE": -0.53}, "agreement": "The methods agree on the sign. In r²SCAN, PBEsol and RPBE the interface binds the guest. They span 0.23 eV, or 43% of the largest.", "second_code": "On the same structures and the relaxations' k-points, VASP's r²SCAN differs from our DFT code's by -0.003 eV, or 0.7% of the value."}, "cohesion": {"method": "The cell is parted between its two materials by 13 Å of vacuum, with a dipole correction, and relaxed. The change in the work of separation is the guest's energy on the faces less that in its lowest form at the interface (Rice and Wang's measure), so a positive one strengthens it and a negative one embrittles it. This is ideal brittle parting, with no plasticity, and it matters only as far as the guest gathers there. r²SCAN relaxed 5 forms on the faces, all but one from the potential. The two materials stay joined at the cell's second interface.", "lab_check": "This sort missed its lab check, of the sign of a guest's effect on adhesion. With the guest in the lowest form that counted on either face, r²SCAN (in some cases r²SCAN+rVV10) had the right sign in 12 of 13 cases where it lowers a measured adhesion, and in 6 of 11 where it raises one (3 of 11 before we found values on oxides' faces unsound, and stopped counting them). With the guest kept on the wire's face those were 9 of 13 and 9 of 11. Most of the measurements are loose, and a bare face can be far more reactive than a real one.", "with_the_guest_on_the_face_of_the_wire": {"form": "added, 1.9 Å beyond the outermost plane of the face of Cu", "r²SCAN": {"guest_to_neighbours_A": {"Cu": [2.36, 2.36, 2.37]}, "largest_move_of_the_host_A": 0.09, "guest_Bader_charge_e": -0.55, "change_in_work_function_eV": 0.09, "segregation_energy_eV": -3.82}, "change_in_work_of_separation_eV_per_guest": {"r²SCAN": -3.37, "PBEsol": -3.28, "RPBE": -2.9}, "at_this_coverage": {"r²SCAN": {"J_m2": -0.81, "percent_of_the_clean_work": -39.3}}, "agreement": "The methods agree on the sign. In r²SCAN, PBEsol and RPBE it lowers the work of this parting, which isn't the easiest. They span 0.47 eV, or 14% of the largest."}, "with_the_guest_on_the_face_of_the_other_material": {"form": "added, on an atom of Ti that has come out through the N layer of the face of TiN", "r²SCAN": {"guest_to_neighbours_A": {"Ti": [2.2]}, "largest_move_of_the_host_A": 1.73, "guest_Bader_charge_e": -0.56, "change_in_work_function_eV": 0.04, "segregation_energy_eV": -3.86}, "change_in_work_of_separation_eV_per_guest": {"r²SCAN": -3.41, "RPBE": -3.02}, "at_this_coverage": {"r²SCAN": {"J_m2": -0.82, "percent_of_the_clean_work": -39.7}}}}, "structure": {"about": "The lowest form at the interface, relaxed in r²SCAN, in Å, from the guest outwards. The interface is normal to z.", "cell": [[7.585, 4.379, 0.0], [-7.585, 4.379, 0.0], [0.0, 0.0, 22.909]], "atoms": "Cl 0.00 0.00 0.00; Cu -1.28 0.79 -1.71; Cu 0.08 -1.59 -1.64; Cu 1.43 0.78 -1.67; Cu -2.48 0.01 0.40; Cu -1.19 -2.24 0.58; Cu -1.21 2.24 0.59; Cu 2.64 0.01 0.39; Cu 1.34 -2.26 0.58; Cu 1.35 2.26 0.61; N 0.09 1.52 2.25; N 0.09 -1.52 2.26; Cu -2.48 -1.49 -1.58; Cu 0.08 2.92 -1.56; N -2.43 0.00 2.30; Ti 0.91 0.00 3.22; Cu 2.61 -1.49 -1.57; N 2.59 0.00 2.29; Ti -1.58 1.47 3.24; Ti -1.58 -1.47 3.24; Cu -1.19 -0.75 -3.66; Cu 0.08 1.46 -3.67; Cu 1.34 -0.74 -3.65; Cu -2.46 2.93 -1.51; Cu -3.74 0.73 -1.56; Cu -1.20 -3.67 -1.55; Cu 3.89 0.72 -1.56; Cu -3.71 -2.20 0.55; Cu -3.73 2.22 0.55; N -2.45 -2.92 2.17; N -2.45 2.92 2.18; Ti 0.94 -2.92 3.28; Ti 0.94 2.92 3.29; N -0.76 0.00 4.58; Cu -2.48 1.47 -3.66; Cu 0.08 -2.95 -3.65; Cu 2.63 1.47 -3.65; Ti 3.46 1.47 3.25; Cu -4.94 0.00 0.56; Ti 3.46 -1.47 3.25; N 1.77 1.46 4.58; N 1.77 -1.46 4.58; Cu 5.14 0.00 0.55; Cu -3.72 -0.73 -3.62; Ti -4.12 0.00 3.26; Cu -1.20 3.63 -3.61; Cu -2.44 -2.93 -3.63; Cu 3.87 -0.73 -3.62; Cu -4.98 -1.46 -1.49; N -0.77 2.92 4.59; N -0.77 -2.92 4.59; N -4.97 1.45 2.19; N -4.97 -1.46 2.20; Cu 0.08 -0.01 -5.70; N -3.29 1.46 4.58; N -3.29 -1.47 4.58; Ti 0.08 1.46 5.81; Ti 0.08 -1.46 5.81; Cu -2.45 0.00 -5.70; Cu -1.19 2.18 -5.70; Cu -1.18 -2.20 -5.70; Cu 1.35 2.19 -5.69; Cu 1.34 -2.20 -5.69; Cu 2.61 0.00 -5.70; N 4.29 0.00 4.57; Ti -2.45 0.00 5.80; Cu -4.99 1.45 -3.63; Ti 2.60 0.00 5.80; Cu -6.22 0.71 -1.54; Ti 5.98 0.00 3.25; Ti -2.46 2.92 5.81; Ti -2.45 -2.92 5.81; N 0.92 0.00 7.03; Cu -3.70 -2.19 -5.68; Cu -3.73 2.19 -5.68; Cu -6.23 -0.75 -3.61; N -1.61 -1.46 7.03; N -1.61 1.46 7.03; N -5.81 0.00 4.59; Cu -7.51 -0.01 0.41; Cu -4.98 -0.01 -5.67; Cu 5.14 -0.01 -5.67; N 0.92 2.92 7.04; N 0.92 -2.92 7.04; Ti -4.98 1.46 5.81; Ti -4.98 -1.46 5.81; N -7.50 0.00 2.32; Cu 0.08 -1.47 -7.73; Cu -1.18 0.73 -7.75; Cu 1.34 0.73 -7.75; N 3.45 1.46 7.03; N 3.45 -1.46 7.03; N -4.14 0.00 7.04; Cu -2.45 -1.47 -7.74; Cu 0.07 2.91 -7.74; Cu 2.60 -1.47 -7.74; Ti -0.76 0.00 8.35; Cu -2.46 2.92 -7.73; Cu -3.72 0.73 -7.74; Cu -1.19 -3.66 -7.74; Ti 1.76 1.46 8.35; Ti 1.76 -1.47 8.35; Cu 3.88 0.73 -7.74; Ti -0.77 2.91 8.35; Ti -0.77 -2.92 8.35; Ti -3.30 1.46 8.35; Ti -3.30 -1.47 8.35; N 5.98 0.00 7.03; Cu -4.98 -1.46 -7.73; Ti 4.30 0.00 8.35; Cu -7.51 -0.02 -5.68; Ti -7.50 0.00 5.82; N 0.08 1.46 9.43; N 0.08 -1.46 9.44; N -2.45 0.00 9.30; N 2.61 0.00 9.30; Cu -1.18 -0.75 -9.78; Cu 1.33 -0.73 -9.78; Cu 0.08 1.46 -9.83; Cu -6.24 0.72 -7.74; N -2.45 -2.92 9.43; Ti -5.82 0.00 8.35; N -2.45 2.92 9.44; Cu -2.45 1.47 -9.78; Cu 0.08 -2.91 -9.78; Cu 2.61 1.47 -9.78; Cu -3.73 -0.73 -9.78; Cu -1.20 3.64 -9.78; Cu -2.45 -2.92 -9.83; Cu 3.87 -0.74 -9.78; N -4.98 1.46 9.43; N -4.98 -1.46 9.44; Cu 0.05 0.00 11.04; Cu -4.98 1.45 -9.83; Cu -1.17 2.21 11.04; Cu -1.18 -2.21 11.04; Cu 1.35 2.17 11.04; Cu 1.35 -2.17 11.04; Cu -2.45 0.00 11.19; Cu 2.61 0.00 11.19; Cu -6.24 -0.75 -9.78; Cu -3.70 -2.17 11.04; Cu -3.71 2.17 11.04; N -7.51 0.00 9.30; Cu -5.00 0.00 11.04; Cu 5.11 0.00 11.04; Cu -7.51 0.00 11.19"}, "run_times": ["relaxations with the learned potential PET-MAD, which propose the guest's sites, 3 runs (108 to 147 atoms): 149 to 545 s each on 16 vCPUs (AMD EPYC).", "r²SCAN relaxation in our DFT code, 12 runs (108 to 148 atoms): 95 to 956 s each on 8 vCPUs (AMD EPYC, Intel Xeon).", "r²SCAN single point, with a search for lower electronic states, in our DFT code, 8 runs (108 to 148 atoms): 36 to 69 s each on one H200.", "PBEsol stresses of the perfect crystal, for its lattice, in our DFT code (1 atoms): 4 s on 16 vCPUs (AMD EPYC).", "PBEsol single point, with a search for lower electronic states, in our DFT code, 6 runs (108 to 148 atoms): 22 to 48 s each on one H200.", "RPBE stresses of the perfect crystal, for its lattice, in our DFT code (1 atoms): 5 s on 16 vCPUs (AMD EPYC).", "RPBE single point, with a search for lower electronic states, in our DFT code, 6 runs (108 to 148 atoms): 23 to 44 s each on one H200.", "RPBE single point, with a search for lower electronic states, in our DFT code, 2 runs (108 to 148 atoms): 30 to 47 s each on one H100.", "r²SCAN single point, with a search for lower electronic states, in our DFT code, 3 runs (147 to 148 atoms): 46 to 79 s each on one H100.", "r²SCAN relaxation in our DFT code, 2 runs (147 atoms): 27 to 31 s each on one H100.", "r²SCAN relaxation in our DFT code, 4 runs (147 to 148 atoms): 17 to 23 s each on one H200.", "r²SCAN relaxation in our DFT code (148 atoms): 1,374 s on 16 vCPUs (Intel Xeon).", "PBEsol single point, with a search for lower electronic states, in our DFT code (148 atoms): 1,654 s on 16 vCPUs (Intel Xeon).", "PBEsol single point, with a search for lower electronic states, in our DFT code (147 atoms): 39 s on one H100."]}